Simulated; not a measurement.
{"formula": "Ag2Zn4Ga5", "space_group": "C2/m", "property": "electric field gradients and quadrupole couplings", "method": {"name": "r²SCAN", "program": "dft", "known_error": "In our tests on 74 crystals, 83 quadrupole couplings of various elements lay typically 10% from the measured ones, and within 25% four times in five, though small ones can be far off."}, "notes": ["The gradients are for atoms at rest. Vzz is the tensor's principal value of largest size. A coupling is the size of eQVzz/h, for the isotope's tabulated quadrupole moment Q (Stone, IAEA, INDC(NDS)-0833, 2021). A site's number counts its element's sites in the structure's order."], "caution": "Some of these results are doubtful; see the notes after them.", "values": {"sites": {"Ag": {"Vzz_1e21_V_per_m2": -3.73, "asymmetry": 0.12}, "Zn1": {"Vzz_1e21_V_per_m2": -3.29, "asymmetry": 0.85, "isotope": "67Zn", "quadrupole_coupling_size_MHz": 9.71, "highest_NQR_line_MHz": 2.63}, "Zn2": {"Vzz_1e21_V_per_m2": 5.9, "asymmetry": 0.91, "isotope": "67Zn", "quadrupole_coupling_size_MHz": 17.4, "highest_NQR_line_MHz": 4.67}, "Ga1": {"Vzz_1e21_V_per_m2": -4.76, "asymmetry": 0.26, "Vzz_axis": "at 47° to its shortest bond (to Zn)", "isotope": "69Ga", "quadrupole_coupling_size_MHz": 19.7, "highest_NQR_line_MHz": 9.95}, "Ga2": {"Vzz_1e21_V_per_m2": -5.43, "asymmetry": 0.31, "Vzz_axis": "at 17° to its shortest bond (to Ga)", "isotope": "69Ga", "quadrupole_coupling_size_MHz": 22.4, "highest_NQR_line_MHz": 11.4}, "Ga3": {"Vzz_1e21_V_per_m2": 4.65, "asymmetry": 0.94, "Vzz_axis": "towards a neighbouring Ga", "isotope": "69Ga", "quadrupole_coupling_size_MHz": 19.2, "highest_NQR_line_MHz": 10.9}}}, "structure": {"cell": {"a": 16.628, "b": 4.78, "c": 4.87, "beta": 105.79}, "sites": [["Ag", "4i", 0.0877, 0, 0.6121], ["Zn", "4i", 0.1656, 0, 0.2022], ["Zn", "4i", 0.4766, 0, 0.2257], ["Ga", "2a", 0, 0, 0], ["Ga", "4i", 0.2566, 0, 0.833], ["Ga", "4i", 0.339, 0, 0.4417]], "relaxed_in": "r²SCAN", "starting_structure": "a calculated one from the Alexandria database"}, "ground_state": {"method": "r²SCAN", "program": "dft", "energy_above_hull_meV_per_atom": 104, "magnetic_order": "none"}, "notes_on_the_results": {"notes": ["By Löwdin's projections, Ga1's p orbital along the axis of Vzz holds 1.13 electrons, and the two across it 1.01 each on average; Ga2's p orbital along the axis of Vzz holds 0.89 electrons, and the two across it 0.71 each on average; Ga3's p orbital along the axis of Vzz holds 0.71 electrons, and the two across it 0.88 each on average. These counts move charge from anions to cations, so they compare only between sites with like neighbours, and to about 0.03 electron. In our tests an imbalance of under 0.2 electron followed the gradient poorly.", "At Ag, Zn1 and Zn2, a coarser mesh of k-points may change the gradient by up to a quarter, or by 0.04 × 10²¹ V/m² where it is small.", "Where the asymmetry is near 1, Vzz's sign and axis say little."]}, "run_times": {"this_property": ["r²SCAN single point with electric field gradients, 2 runs (11 atoms): 20 s (480 k-points) and 42 s (1,024 k-points) on 16 vCPUs (Intel Xeon).", "r²SCAN single point (11 atoms, 480 k-points): 30 s on 16 vCPUs (Intel Xeon).", "Together these used 25 vCPU-minutes."]}}